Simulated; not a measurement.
{"film": "amorphous Sn–Zn oxide (Sn:Zn = 2:1)", "defect": "an oxygen vacancy", "series": "Oxygen vacancies in amorphous Sn–Zn oxide (Sn:Zn = 2:1), from site to site", "method": "Plane-wave PAW DFT in our DFT code, at the one k-point (¼, ¼, ¼) and at the film's own fixed lattice. r²SCAN found the structures, with the middle of a smooth cutoff at 330 eV in the searches and then at 540 eV. HSE06, DD-PBE0 and HISS are single points at those structures, at 510 eV. DD-PBE0 has 1/ε∞ = 0.261 of exact exchange, by the film's calculated ε∞, and HISS is a double range-separated hybrid. An even number of electrons was relaxed without spin, and then tested for a lower magnetic state in r²SCAN, but in the hybrids only at saddles with a narrow gap. \"HSE06, relaxed\" is no single point, but has each structure converged again in HSE06. At each charge DFT relaxed starting structures about the site, and for a full shell that stayed there a learned potential proposed more. The lowest form at the site was taken, which needn't be the lowest in the cell. Where hops were searched, it then settled, step by step, into any lower minimum that it reaches with its electrons kept, either over less than 0.2 eV or, if that minimum is no hop away, by a way no higher than its lowest hop. Values are for the settled form unless they say otherwise. A vacancy lies at that O site of the perfect film which is left over when all O are matched to those by the least movement, so it can move while trapped electrons stay on some of the same metals. An ionised one often settles at another site, and its main level then includes that move. Annealing, which wasn't done, would let an ionised one find lower sites and the glass close up further about it, and so raise its levels. Where no other start held two electrons, some moved metals or an O by 1 to 3 Å to make room for them, and how fast such a form arises is unknown. A formation energy has the Fermi level at the conduction edge, counts O from ½O₂ and H from ½H₂ at rest, and has Kumagai and Oba's correction for a charge's images. A level (q/q′) is the Fermi level at which those charges tie. Levels are counted from the same method's conduction edge in the perfect cell, with its atoms at rest, so a negative one is in the gap and a positive one in the band. That edge is at Γ, from a 2×2×2 mesh. Electrons that spread over more than a quarter of the atoms are the band's, and give no value. Atoms' shares and charges, lengths and harmonic wavenumbers are r²SCAN's. A free energy adds the ideal gas and three modes for each atom that comes or goes, and no other change in the film's vibrations or edges. To see whether the glass itself had relaxed, each full shell's form was undone, with any missing O put back in the best of up to 25 holes. A form one hop away wasn't, and may include such a gain. It's the end of one of the lowest few hops, and others may end lower. A metal counts as bonded to O and to H within 2.6 and 2.35 Å for Sn and 2.5 and 2.25 Å for Zn. A bond to O is broken or made if it passes that by 0.15 Å on both sides. Coordinates are in Å from the O, the vacant site, the H or the middle of two H.", "film's_making": "The film is modelled by 6 cubic and periodic cells of 152 atoms, with no surface and no hydrogen of their own. They're fully oxidised (Sn at +4, Zn at +2), so no cation dopes them, and they have no carriers. A learned potential cooled each from a melt, at 30 K/ps from 1,900 to 700 K, at no pressure. Its cations began mixed at random, and cells so small can't show whether they would separate. r²SCAN relaxed the cells to zero pressure, though a cube keeps a shear stress, mostly of 1 to 2 GPa, and aged them: it put a vacancy (neutral, and +2) or a proton at each O, or a hydride beside each metal atom, relaxed, undid that and relaxed again, and kept forms that were over 0.04 eV lower with no O–O or metal–metal bond. A wider search can still find lower ones. A sputtered or ALD film isn't made so, and its structure may differ.", "known_errors": "A random sample of defects was repeated, across some tens of amorphous oxides of In or Sn with various other cations. At the same structures, 34 r²SCAN levels differed in VASP by 0.03 eV, and 70 formation energies by 0.05 (root mean squares; 2 and 4% of the gap). From each method's conduction edge, 136 levels lay on average 0.53 eV higher in r²SCAN than in the RPA with G₀W₀'s edge, and 0.38 higher in HSE06 (20 and 14% of G₀W₀'s gap). DD-PBE0's and HISS's differed from the RPA's by 2 and 4% of it (root mean squares), though their gaps are 19 and 23% wider. None of those was a one-electron level, or that of a hydroxyl's own search. The following tests are of the same methods in amorphous In–Ga–Zn oxides, and not in this film. At 34 sites r²SCAN's search was repeated with twice the effort and another seed. Of their 60 forms, 49 kept their energy within 0.05 eV. Seven came out lower, by up to 0.4 eV (about 30% of r²SCAN's gap), and four higher, by up to 0.75. Forms in five compositions were relaxed again in cells eight times as large, in r²SCAN at the lower cutoff and with no new search. Some bare vacancies then gave their electrons to the band, and fell by 0.4 to 1.5 eV (30% of r²SCAN's gap or more), so the small cell can hold forms that a film wouldn't. They were all three neutral ones whose filled level lay within 0.3 eV of the conduction edge, three of 13 from there to 0.7, and seven of nine at +1 within 0.6, but none of 13 deeper forms. With electrons kept at the defect, 39 levels moved by 0.05 eV (root mean square; 4% of that gap), and 81 formation energies by 0.06, but 20 others, in which more than five atoms move over 0.5 Å, by 0.18 (15%). Where the ionised vacancy barely stays at its site, how far it settles depends on the search. ", "lab_check": "Nothing that this method gives for defects in this film has been checked against measurements. Against six measured amorphous oxides with Sn or Mg, HSE06's gaps were on average 31% too narrow, and HISS's and DD-PBE0's 12 and 15% off (root mean squares). What follows is of the same method in oxides of In, Ga and Zn alone. We found no measured thermodynamic level or formation energy of this defect in an amorphous film, so those and their trends with composition are unchecked. In crystalline ZnO, each method makes the vacancy deep, with no stable +1 charge, as is observed. Its filled level's depth there was 32% (1.0 eV) less than its absorption peak's energy in HSE06, which misses our bar of 0.8 eV, and 9 to 11% less in DD-PBE0 and HISS. With no bar set, 53 neutral vacancies' filled levels in amorphous InGaZnO₄ were compared with the mean optical depths of states in two sorts of transistor, which were put down to vacancies only by comparison with DFT. On average HSE06's were 17 and 31% too shallow, DD-PBE0's 36 and 13% too deep, and HISS's within 15%. HSE06's gap of amorphous InGaZnO₄ is 21% under measured ones, and DD-PBE0's and HISS's are 8 to 9% over.", "cell": {"atoms": "Sn38 Zn19 O95", "side_Å": 12.49, "film's_density_g/cm³": 6.33}, "site": "cell 1, site 106 (Sn4), an O that was chosen at random, apart from its cell's others", "that_O_in_the_perfect_film": {"its_metals_(and_how_many_O_each_has)": "Sn at 2.12 Å (6 O), Sn at 2.12 Å (6 O), Sn at 2.17 Å (6 O), Sn at 2.46 Å (6 O)", "Bader_charge_e": -1.32, "electron's_potential_energy_over_the_mean_at_O_eV": -0.53, "atoms_within_3.5_Å_xyz": "O 0.00 0.00 0.00; Sn 0.76 1.92 0.51; Sn -1.54 -0.01 1.47; Sn -0.36 0.42 -2.10; Sn 2.26 -0.97 -0.13; O -1.23 2.02 1.04; O 2.52 1.05 -0.29; O 1.60 -0.41 -2.23; O 0.33 2.28 -1.57; O 1.11 -2.56 -0.59; O 1.72 -1.60 1.69; O -0.97 -1.46 -2.34; O -2.93 -0.47 0.07; O 1.39 1.32 2.35; Zn 0.10 -2.98 1.11; O -0.40 -0.51 3.13; O -1.79 -2.14 1.71; O -2.26 1.14 -2.37"}, "cell's_gap_eV": {"r²SCAN": 1.25, "HSE06": 2.35, "DD-PBE0": 3.16, "HISS": 3.3, "HSE06, relaxed": 2.45}, "calculated_static_permittivity_in_the_correction": 14.4, "charges": [{"charge": "+2", "starting_structures": "24, of which 24 went to another place or bonding", "has_settled_at_another_O_site": {"its_metals_(and_how_many_O_each_has)": "Zn at 2.01 Å (5 O), Sn at 2.06 Å (6 O), Sn at 2.10 Å (6 O)", "Bader_charge_e": -1.28, "electron's_potential_energy_over_the_mean_at_O_eV": 0.07}, "from_the_chosen_site_Å": 2.58, "film's_change": {"furthest_move": "O by 1.88 Å", "move_over_0.5_Å": "1 O and 1 Zn", "bonds_broken": "2 Zn–O", "bonds_made": "2 Sn–O and 1 Zn–O"}, "atoms_within_3.5_Å_xyz": "O 0.80 -1.41 -0.91; Sn -0.40 -2.23 0.50; O -2.35 0.22 -0.55; O 0.35 0.55 2.36; Sn 2.37 -0.19 -0.56; Zn -2.10 2.03 0.07; O 2.55 -0.73 1.33; O -1.88 -1.62 1.76; O -1.73 -2.57 -0.97; O 2.71 1.73 -0.57; O 2.01 0.12 -2.68; Zn 0.26 2.49 2.28; O 0.78 -2.58 2.12", "formation_energy_eV": {"r²SCAN": 2.48, "HSE06": 2.52, "DD-PBE0": 3.24, "HISS": 3.49, "HSE06, relaxed": 2.64}, "of_which_the_images'_correction_in_r²SCAN_eV": 0.34}, {"charge": "+1", "starting_structures": "2, of which 2 gave electrons to the conduction band", "no_form": "r²SCAN found none here, and the hybrids weren't tried."}, {"charge": "0", "starting_structures": "40, of which 9 gave electrons to the conduction band", "trapped_electrons": {"of_the_highest_filled_level": "Sn with 5 O has 17% (and gains 0.61 e), Sn with 5 O has 9% (and gains 0.40 e), Sn with 5 O has 5% (and gains 0.18 e)", "closest_of_those_metals": "Sn–Sn at 3.01 Å, against 3.14 in the perfect film"}, "film's_change": {"furthest_move": "O by 0.36 Å", "bonds_broken": "1 Zn–O", "bonds_made": "1 Sn–O"}, "atoms_within_3.5_Å_xyz": "Sn -1.46 0.00 1.41; Sn 0.77 1.82 0.52; Sn -0.36 0.46 -2.28; O -1.23 2.11 0.86; Sn 2.42 -1.07 -0.14; O 2.53 0.93 -0.22; O 1.55 -0.45 -2.22; O 1.05 -2.49 -0.56; O 0.63 2.12 -1.69; O 1.73 -1.56 1.68; O -1.00 -1.42 -2.29; O -2.93 -0.49 0.04; O 1.43 1.32 2.39; Zn 0.09 -2.96 1.15; O -0.37 -0.52 3.18; O -1.78 -2.15 1.73; O -2.23 1.26 -2.38", "trapped_electrons'_Kohn–Sham_level_eV": {"r²SCAN": -0.35, "HSE06": -0.8, "DD-PBE0": -1.52, "HISS": -1.25, "HSE06, relaxed": -0.93}, "formation_energy_eV": {"r²SCAN": 4.19, "HSE06": 3.98, "DD-PBE0": 4.03, "HISS": 4.48, "HSE06, relaxed": 3.98}}], "level_(+2/0)_from_the_conduction_edge_eV": {"r²SCAN": 0.85, "HSE06": 0.73, "DD-PBE0": 0.4, "HISS": 0.5, "HSE06, relaxed": 0.67}, "stable_charge_at_the_conduction_edge,_before_any_hop": {"r²SCAN": "+2", "HSE06": "+2", "DD-PBE0": "+2", "HISS": "+2", "HSE06, relaxed": "+2"}, "those_methods_agree_on_it": true, "repeats": [{"method": "Exact exchange with RPA correlation in our DFT code, on r²SCAN's orbitals, with a screening cutoff of 200 eV and at the same k-point and structures. The program warns of so coarse a mesh, but in one InGaZnO₄ cell a 2×2×2 one moved a level and two barriers by under 0.01 eV (about 1% of a barrier). The gap and the edge are G₀W₀'s, on r²SCAN, with a 2×2×2 mesh and a screening cutoff of 100 eV, and the images' correction is r²SCAN's.", "cell's_gap_eV": 2.75, "level_(+2/0)_from_the_conduction_edge_eV": 0.39}], "notes": ["At charge 0, r²SCAN's search found a way under 0.2 eV high on which it gives electrons to the conduction band."], "note_on_the_runs": "A run of rough relaxations has up to four, with the time of all and the steps of the longest.", "run_times": ["rough r²SCAN relaxations of a search, in our DFT code, 23 runs (151 to 152 atoms): 59 to 1,301 s each on 4 vCPUs (AMD EPYC, Intel Xeon).", "relaxations with a learned potential, and not DFT (151 atoms): 8 s on one shared H100.", "r²SCAN relaxation and single point, in our DFT code, 3 runs (151 to 152 atoms): 259 to 541 s each on 8 vCPUs (Intel Xeon).", "single points in HSE06, DD-PBE0, HISS, with the search for lower states, in our DFT code, 3 runs (151 to 152 atoms): 35 to 40 s each on one H100.", "HSE06 relaxation and single point, in our DFT code, 3 runs (151 to 152 atoms): 21 to 26 s each on one H100.", "the molecule O₂ in each method, in our DFT code (2 atoms): 289 s on 8 vCPUs (AMD EPYC 9755).", "r²SCAN force constants by finite differences, in our DFT code (152 atoms): 224 s on 8 vCPUs (AMD EPYC).", "single point with r²SCAN, then GW, in our DFT code (152 atoms): 44 s on one H100.", "single point with r²SCAN, then the RPA, in our DFT code, 2 runs (151 atoms): 75 to 76 s each on one H100.", "single points in r²SCAN, HSE06, DD-PBE0, HISS, with the search for lower states, in our DFT code (152 atoms): 108 s on one H100.", "single points in HSE06, with the search for lower states, in our DFT code (152 atoms): 40 s on one H100."]}